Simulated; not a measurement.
{"formula": "AgCu2AsS4", "space_group": "I-42m", "property": "second-order optical susceptibility", "method": {"name": "r²SCAN perturbation theory to third order, for the electrons at low frequency with the ions held", "program": "The DFT code, with our own scripts for the figures over directions", "known_error": "The error of these figures isn't known, since our tests against measurement counted no such run."}, "notes": ["The response has local fields but no excitons, and keeps r²SCAN's own gap, which is about 0.4 eV on its k-mesh, though a mesh can miss the band edges.", "Copper's filled 3d levels lie too high in r²SCAN, which often makes the gap far too narrow, so the electrons' response may be several times too large.", "The remaining notes are on the crystal's structure and ground state.", "r²SCAN puts Cu's and Ag's filled d levels too high, so such a compound's gap is typically 0.6 to 1.1 eV too narrow, and can close."], "caution": "Some of these results are doubtful; see the notes after them.", "values": {"powder_d_pm_per_V": null, "largest_d_with_pump_and_harmonic_polarised_alike_pm_per_V": null}, "structure": {"cell": {"a": 5.53, "c": 10.172}, "sites": [["Ag", "2a", 0, 0, 0], ["Cu", "4d", 0, 0.5, 0.25], ["As", "2b", 0, 0, 0.5], ["S", "8i", 0.2265, 0.2265, 0.3661]], "relaxed_in": "r²SCAN", "starting_structure": "a calculated one from the Alexandria database"}, "ground_state": {"method": "r²SCAN", "program": "dft", "energy_above_hull_meV_per_atom": 21, "magnetic_order": "none"}, "notes_on_the_results": {"notes": ["This run failed a check, so its figures are only in these notes, as calculated, and aren't given as values. In r²SCAN the least direct gap is only 0.41 eV, under our limit of 0.7 eV, below which a response of third order depends strongly on the gap, and may not be converged.", "d = χ⁽²⁾/2 in pm/V, with x, y and z along a, b and c: d₁₄ = −374, and symmetry gives the rest.", "Kurtz and Perry's root mean square over orientations, as for a powder, is 316 pm/V. With the pump and its harmonic polarised alike, d reaches 432 pm/V, at θ = 55° from z and φ = 45° from x.", "The electrons' refractive index at low frequency is 3.389 for light polarised across c and 3.632 along it. Miller's ratio, the powder's d over the cube of the mean susceptibility of 11.1, is 0.234 pm/V. The run bounds its own numerical error at 1.59 pm/V in an entry of d."]}, "run_times": {"this_property": ["r²SCAN DFPT Raman tensors and χ⁽²⁾ with their ground state (8 atoms, 4×4×4 k-mesh, 10×10×10 k-mesh for the density and further k-points of its own for the field's response): 7.9 min on 16 vCPUs (AMD EPYC)."]}}